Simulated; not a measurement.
{"formula": "CsNbO(P2O7)", "space_group": "P2_1/c", "property": "orbital make-up of the electronic states", "method": {"name": "r²SCAN, with Löwdin's projections of the states", "program": "our DFT code", "known_error": "In our tests on 61 crystals, our DFT code and VASP agreed within 0.05 eV on a centre and 1 point on a share nine times in ten, but another choice of orbitals often changes a share by 10 to 60% of itself, and typically moves a centre by 0.1 eV, or by 0.3 for an early metal's d and 0.7 for a metal's p."}, "notes": ["Our DFT code projects the states on free atoms' orbitals, made orthogonal by Löwdin's method, and our own script averages over energy, so counts and shares are approximate.", "A shell's centre is the mean energy of the middle 80% of its filled states, over all its element's atoms, and its marks are the means around their 10% and 90% points. Its count includes its share of the bonds, so a formally empty shell has one too.", "What a shell has below the lowest energy that is counted, as in the 2s bands of N, O and F, is left out, so its count can be short.", "Energies are from the valence-band top, and states are counted down to −12 eV, or −17 for Cs 5p. A shell may have gaps between its marks, so its centre is a mean and needn't be a level. Weight in a distant band can pull a mark far out, and the centre too.", "The shares of the highest filled and the lowest empty state are means over any states that are degenerate with them. Those within 0.3 eV can differ, since a flatter band nearby can outweigh that state.", "The rest of the states lies in shells that aren't named, such as most elements' outer s, or in no orbital, as between the atoms. Most metals' empty p shells aren't projected on, so their neighbours' counts and shares take in part of that weight.", "The empty d shell of Cs isn't projected on, so the other atoms' shares take in part of that weight.", "These states are calculated without spin–orbit coupling, which would split Cs 5p.", "The remaining notes are on the crystal's structure and ground state.", "A real form can lie above another if it is made at high pressure or temperature. DFT can also misrank two forms, as r²SCAN puts rutile above anatase, and hcp Co above bcc.", "In a wide-gap oxide of Ti, V, Nb, Ta, Mo or W, the gap in r²SCAN is typically 0 to 15% below the measured edge of absorption, by our tests."], "caution": "The crystal's structure or ground state is in some doubt; see the notes after the results.", "structure": {"cell": {"a": 4.932, "b": 8.885, "c": 18.805, "beta": 99.81}, "sites": [["Cs", "4e", 0.1589, 0.2123, 0.4405], ["Nb", "4e", 0.3369, 0.0552, 0.1672], ["P", "4e", 0.1271, 0.1214, 0.7428], ["P", "4e", 0.1947, 0.7152, 0.8926], ["O", "4e", 0.0122, 0.1562, 0.1039], ["O", "4e", 0.0337, 0.5915, 0.8373], ["O", "4e", 0.0705, 0.5855, 0.7052], ["O", "4e", 0.2181, 0.2174, 0.2492], ["O", "4e", 0.2825, 0.6369, 0.962], ["O", "4e", 0.3621, 0.0069, 0.7514], ["O", "4e", 0.409, 0.5673, 0.602], ["O", "4e", 0.4278, 0.7279, 0.3549]], "relaxed_in": "r²SCAN", "starting_structure": "a calculated one from the Materials Project"}, "values": {"filled_shells": {"Cs 5p": {"electrons_per_atom": 6.0, "centre_eV": -5.29, "lower_mark_eV": -5.5, "upper_mark_eV": -4.4}, "Nb 4d": {"electrons_per_atom": 2.6, "centre_eV": -3.44, "lower_mark_eV": -6.8, "upper_mark_eV": -1.3}, "P 3p": {"electrons_per_atom": 1.1, "centre_eV": -5.14, "lower_mark_eV": -8.4, "upper_mark_eV": -1.8}, "O 2p": {"electrons_per_atom": 5.0, "centre_eV": -2.57, "lower_mark_eV": -6.4, "upper_mark_eV": -0.5}}, "shares_within_0.3_eV_of_the_valence_band_top_percent": {"O 2p": 97, "P 3p": 1, "the rest": 2}, "shares_within_0.3_eV_of_the_conduction_band_bottom_percent": {"Nb 4d": 73, "O 2p": 19, "P 3p": 3, "the rest": 5}, "shares_of_the_highest_filled_state_percent": {"O 2p": 97, "P 3p": 1, "the rest": 2}, "shares_of_the_lowest_empty_state_percent": {"Nb 4d": 74, "O 2p": 16, "P 3p": 4, "the rest": 6}}, "ground_state": {"method": "r²SCAN", "program": "our DFT code", "energy_above_hull_meV_per_atom": 15, "magnetic_order": "none"}, "notes_on_the_results": {"notes": ["The highest energy at which Cs 5p holds most of the states is −5.13 eV, with no empty range between that and the next filled states.", "The remaining notes are on the crystal's structure and ground state.", "The crystal lies 15 meV per atom above another structure of this formula, a measured one (COD 1521644) in space group C2/m."]}, "run_times": {"this_property": ["Our DFT code, r²SCAN single point with density of states (48 atoms, 45 k-points, 231-point k-mesh for the density of states): 1.9 min on 16 vCPUs (AMD EPYC)."]}}